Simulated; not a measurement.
{"formula": "C8H10Br2CdN6O2", "space_group": "P-1", "property": "relaxed structure and formation energy", "method": {"name": "r²SCAN+rVV10", "program": "dft", "known_error": "On molecular and organic crystals with hydrogen in our tests, none with a Hubbard U, it put 14 formation energies 0.1 eV per atom below their measured enthalpies, and made volumes 5% too small, on average. Its competing phases and elements may have used any of our builds. Put on one zero, their energies agreed within 0.13 meV per atom in nine of ten, but about one magnetic run in fifty ended in another state."}, "notes": ["The hull is built from a list of measured and predicted phases of these elements, in the same method. Most of those were relaxed by a learned potential and then loosely by DFT, which in a few left the potential's cell as it was.", "The formation energy leaves out zero-point energy, which matters with so much hydrogen, and in our tests those of compounds rich in N–H bonds lay 0.06 to 0.19 eV per atom below their measured enthalpies.", "The cohesive energy is relative to free atoms, and not to free molecules.", "An organic compound can lie far above the hull and still keep, since its bonds change only over high barriers.", "The groups are judged by their atoms' distances, and leave out bonds to metals.", "A label such as C1 counts that element's sites, in the structure's order.", "The formation energy is relative to hcp Cd, graphite, O₂ molecules, N₂ molecules, H₂ molecules and solid Br₂.", "Our list of phases has no other structure of this formula, so none was compared.", "In a crystal of molecules, the gap in r²SCAN+rVV10 was typically 35 to 45% narrower than by G₀W₀ in our tests."], "values": {"formation_energy_eV_per_atom": -0.381, "energy_above_hull_meV_per_atom": 99, "cohesive_energy_eV_per_atom": 4.65, "band_gap_eV": 3.69, "gap_is_direct": false, "least_direct_gap_eV": 3.75, "density_g_per_cm3": 2.52, "volume_Å3_per_atom": 11.24, "magnetic_order": "none", "covalent_groups_of_non_metals_per_formula_unit": {"C4H5N3O": 2}, "dimensions_of_bonding": 0, "is_polar": false, "nearest_neighbours_Å": {"N–H": 1.01, "C–H": 1.08, "C–O": 1.24, "C–N": 1.33, "Cd–N": 2.26, "H–Br": 2.42, "Cd–Br": 2.62}, "neighbours": {"Cd": "2 N at 2.26 and 2.28 Å (108° apart), 2 Br at 2.62 Å and 2 O at 2.78 and 2.83 Å", "C1 and C8": "1 H at 1.08 Å and 2 C at 1.35 to 1.42 Å (C–C–C 117°)", "C2 and C7": "2 N at 1.33 to 1.35 Å and 1 C at 1.42 Å", "C3 and C5": "1 O at 1.24 Å and 2 N at 1.36 to 1.38 Å", "C4 and C6": "1 H at 1.08 Å, 1 N at 1.35 Å and 1 C at 1.35 to 1.36 Å (N–C–C 121°)", "O1 and O2": "1 C at 1.24 Å and 1 Cd at 2.78 to 2.83 Å (C–O–Cd 81 to 84°)", "N1 and N4": "2 C at 1.35 to 1.36 Å (120 to 121° apart) and 1 Cd at 2.26 to 2.28 Å", "N2 and N5": "1 H at 1.02 to 1.04 Å and 2 C at 1.35 to 1.38 Å (C–N–C 122°)", "N3 and N6": "2 H at 1.01 Å (117 to 119° apart) and 1 C at 1.33 Å", "H1": "1 N at 1.02 Å, facing 1 Br at 2.42 Å (N–H···Br 168°)", "H2, H3, H6 and H9": "1 C at 1.08 Å", "H4": "1 N at 1.01 Å, facing 1 Br at 3.08 Å (N–H···Br 161°, beyond van der Waals contact)", "H5": "1 N at 1.01 Å, facing 1 Br at 2.66 Å (N–H···Br 153°)", "H7": "1 N at 1.01 Å, facing 1 O at 1.99 Å (N–H···O 159°)", "H8": "1 N at 1.04 Å, facing 1 O at 1.70 Å (N–H···O 174°)", "H10": "1 N at 1.01 Å, facing 1 Br at 2.76 Å (N–H···Br 152°)", "Br1": "1 H at 2.42 Å (bonded to another atom) and 1 Cd at 2.62 Å", "Br2": "1 Cd at 2.62 Å"}, "shortest_distances_of_other_pairs_Å": {"Cd–C": 2.9}, "lowest_mixture_of_other_formulas": [{"formula": "Cd(NH3)2Br2", "space_group": "C2/m", "share_of_atoms": 0.271, "formation_energy_eV_per_atom": -0.63, "structure_is_by_analogy": true}, {"formula": "C", "share_of_atoms": 0.246}, {"formula": "NH4CH2O2N", "space_group": "Ibam", "share_of_atoms": 0.217, "formation_energy_eV_per_atom": -0.731, "structure_is_from": "the Materials Project"}, {"formula": "NH4Br", "space_group": "P-43m", "share_of_atoms": 0.118, "formation_energy_eV_per_atom": -0.6, "structure_is_from": "the Materials Project"}, {"formula": "N2", "space_group": "P4_2/mnm", "share_of_atoms": 0.099, "formation_energy_eV_per_atom": -0.047, "structure_is_from": "the Materials Project"}, {"formula": "CdCO3", "space_group": "R-3c", "share_of_atoms": 0.049, "formation_energy_eV_per_atom": -1.547, "structure_is_from": "the Materials Project"}], "energy_above_that_mixture_meV_per_atom": 99}, "structure": {"cell": {"a": 7.096, "b": 7.842, "c": 12.212, "alpha": 87.68, "beta": 73.87, "gamma": 87.82}, "sites": [["Cd", "2i", 0.1215, 0.3598, 0.2494], ["C", "2i", 0.0094, 0.1987, 0.9112], ["C", "2i", 0.0292, 0.7248, 0.9809], ["C", "2i", 0.0763, 0.0235, 0.3607], ["C", "2i", 0.1763, 0.1018, 0.8768], ["C", "2i", 0.2648, 0.1582, 0.0453], ["C", "2i", 0.2948, 0.8113, 0.407], ["C", "2i", 0.3936, 0.0971, 0.3622], ["C", "2i", 0.4381, 0.9263, 0.392], ["O", "2i", 0.0826, 0.9393, 0.6598], ["O", "2i", 0.3817, 0.139, 0.1046], ["N", "2i", 0.0987, 0.2558, 0.0822], ["N", "2i", 0.1172, 0.8594, 0.3933], ["N", "2i", 0.1936, 0.6337, 0.9395], ["N", "2i", 0.2146, 0.1422, 0.3512], ["N", "2i", 0.3003, 0.0807, 0.9427], ["N", "2i", 0.4715, 0.7843, 0.6556], ["H", "2i", 0.0147, 0.7696, 0.3966], ["H", "2i", 0.0919, 0.783, 0.1402], ["H", "2i", 0.2151, 0.0366, 0.7969], ["H", "2i", 0.2226, 0.5778, 0.8634], ["H", "2i", 0.294, 0.6165, 0.9842], ["H", "2i", 0.3126, 0.6787, 0.4309], ["H", "2i", 0.3372, 0.8136, 0.6451], ["H", "2i", 0.4249, 0.0019, 0.9196], ["H", "2i", 0.4183, 0.1102, 0.5992], ["H", "2i", 0.4982, 0.3375, 0.3228], ["Br", "2i", 0.1807, 0.461, 0.6335], ["Br", "2i", 0.3995, 0.5812, 0.1769]], "relaxed_in": "r²SCAN+rVV10", "before_relaxation": {"source": "a measured one from the Crystallography Open Database", "space_group": "P-1", "cell": {"a": 7.117, "b": 7.874, "c": 12.624, "alpha": 87.93, "beta": 74.13, "gamma": 87.33}, "sites": [["Cd", "2i", 0.1199, 0.3509, 0.2468], ["C", "2i", 0.0101, 0.2056, 0.9173], ["C", "2i", 0.0293, 0.7237, 0.9779], ["C", "2i", 0.0714, 0.0162, 0.3569], ["C", "2i", 0.1757, 0.1143, 0.88], ["C", "2i", 0.2632, 0.1563, 0.0455], ["C", "2i", 0.2854, 0.8101, 0.4083], ["C", "2i", 0.3855, 0.0891, 0.3602], ["C", "2i", 0.4277, 0.9198, 0.3933], ["O", "2i", 0.0839, 0.9443, 0.6657], ["O", "2i", 0.3755, 0.1304, 0.1036], ["N", "2i", 0.0941, 0.2518, 0.084], ["N", "2i", 0.1097, 0.8576, 0.3914], ["N", "2i", 0.1946, 0.6366, 0.9348], ["N", "2i", 0.211, 0.1352, 0.3451], ["N", "2i", 0.2996, 0.0878, 0.9436], ["N", "2i", 0.4813, 0.7958, 0.6562], ["H", "2i", 0.0201, 0.7842, 0.4032], ["H", "2i", 0.0777, 0.7776, 0.1251], ["H", "2i", 0.2062, 0.0686, 0.8102], ["H", "2i", 0.2185, 0.5985, 0.8693], ["H", "2i", 0.2781, 0.6181, 0.9723], ["H", "2i", 0.3066, 0.6988, 0.4308], ["H", "2i", 0.3681, 0.8224, 0.6471], ["H", "2i", 0.4045, 0.026, 0.9193], ["H", "2i", 0.4512, 0.1124, 0.5961], ["H", "2i", 0.4928, 0.3062, 0.3238], ["Br", "2i", 0.1785, 0.472, 0.6417], ["Br", "2i", 0.3914, 0.5697, 0.1808]]}}, "measured": ["Measured at an unlisted temperature: a = 7.117 Å, b = 7.874 Å, c = 12.624 Å, α = 87.93°, β = 74.13° and γ = 87.33° (Acta Crystallographica E, 2001; COD 2200726). The relaxed volume is 4.0% smaller. In the measured cell, the relaxed fractional coordinates put every atom but H within 0.14 Å of its measured place, and every H within 0.31 Å. A measured place of H is often rough, above all where it was found with X-rays, which hardly see H and put it too near the atom that it is bonded to."], "notes_on_the_results": {"notes": ["DFT reaches this structure both by itself and after a learned potential has taken the relaxation's first steps. No distortion of lower symmetry was looked for, except any that an order of spins or orbitals brings, so the crystal may be unstable against one.", "The strongest bonds, judged by their lengths, form separate CdC₈O₂N₆H₁₀Br₂ groups, and the shortest contact between those is O–H at 1.70 Å. Between atoms other than H it is O–N at 2.73 Å.", "No moments survive from a start with parallel spins.", "The band gap is indirect, from the zone-boundary point k = (0.5, 0, 0) to the zone-boundary point k = (0, 0.5, 0). The least direct gap lies at the zone-boundary point k = (0, 0.5, 0). Here k is in the reciprocal axes of the conventional cell."]}, "run_times": {"relaxation_and_ground_state": ["The learned potential PET-MAD, first guess at the structure, which DFT may not use (58 atoms): 72 s on 4 vCPUs (AMD EPYC).", "r²SCAN+rVV10 single point, 2 runs (58 atoms, 18 k-points, spin-polarised): 16 to 35 s each on 16 vCPUs.", "r²SCAN+rVV10 relaxation, 4 runs (58 atoms): from 15 s (12 k-points, 5 steps) to 58 s (18 k-points, 12 steps) on 16 vCPUs, summing to 2.8 min.", "r²SCAN+rVV10 single point with band energies, 3 runs (58 atoms, 18 k-points): from 11 s (bands at 15 k-points) to 68 s (bands at 95 k-points) on 16 vCPUs, summing to 1.9 min.", "Together these used 94 vCPU-minutes."]}}